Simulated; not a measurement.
{"formula": "YSb", "space_group": "Fm-3m", "property": "relaxed structure and ground state", "method": {"name": "r²SCAN+rVV10", "program": "dft", "spin_orbit_shift_from": {"band gap": "r²SCAN+rVV10+SOC", "formation energy": "r²SCAN+rVV10+SOC"}, "in_general": "The crystal is relaxed with density functional theory in a plane-wave PAW code, using r²SCAN+rVV10, with spin. That is r²SCAN, a meta-GGA functional, with the nonlocal rVV10 term for dispersion forces. DFT starts from a learned potential's guess (PET-MAD or PET-OMat) where that lies near the starting structure, and from the starting structure too where the guess goes far. A few collinear magnetic orders are tried wherever a moment survives, and the relaxation keeps the starting symmetry unless such an order lowers it. All this is at 0 K, for perfectly ordered crystals, without zero-point energy, spin–orbit coupling or a Hubbard U."}, "structure": {"cell": {"a": 6.184}, "sites": [["Y", "4a", 0, 0, 0], ["Sb", "4b", 0.5, 0.5, 0.5]], "relaxed_in": "r²SCAN+rVV10", "starting_structure": "a measured one from the Crystallography Open Database", "before_relaxation": {"space_group": "Fm-3m", "cell": {"a": 6.164}, "sites": [["Y", "4a", 0, 0, 0], ["Sb", "4b", 0.5, 0.5, 0.5]]}}, "values": {"volume_Å3_per_atom": 29.56, "density_g_per_cm3": 5.92, "formation_energy_eV_per_atom": -1.405, "cohesive_energy_eV_per_atom": 4.97, "band_gap_eV": 0.0, "formation_energy_with_spin_orbit_eV_per_atom": -1.408, "band_gap_with_spin_orbit_eV": 0.0, "magnetic_order": "none"}, "measured": ["Measured at an unlisted temperature: a = 6.164 Å (Schmidt and McMasters, Journal of the Less-Common Metals 21, 415, 1970; COD 1539216). The relaxed volume is 1.0% larger."], "notes_on_the_results": {"notes": ["Relaxed YSb: space group Fm-3m, 2 atoms in the primitive cell, 29.56 Å³ per atom, 5.92 g/cm³", "Neighbours: Y has 6 Sb at 3.09 Å [octahedron]. Sb has 6 Y at 3.09 Å [octahedron].", "Formation energy: −1.405 eV per atom, from hcp Y (space group P6_3/mmc, ferromagnetic in r²SCAN+rVV10, unlike the real metal; the moments lower it by about 40 meV per atom) and rhombohedral Sb (space group R-3m).", "Magnetism: no moments. No lower state came from starting with parallel spins.", "Band gap (r²SCAN+rVV10): none, so it is a metal. Its electrons could fill whole bands, but these overlap the next by at least 0.91 eV. The density of states at the Fermi level, averaged over about 0.1 eV, is 0.11 per eV per atom.", "In r²SCAN+rVV10 it is a metal with spin–orbit coupling and without it. The coupling hardly changes the density of states at the Fermi level.", "In r²SCAN+rVV10 the coupling lowers the formation energy by 0.003 eV per atom, to −1.408."]}, "run_times": {"this_calculation": ["r²SCAN+rVV10 single point, 4 runs (2 atoms): from 2 s (1,024 k-points, light settings) to 5 s (1,024 k-points, spin-polarised, light settings) on 4 vCPUs (AMD EPYC), summing to 14 s.", "r²SCAN+rVV10 relaxation, 2 runs (2 atoms): 7 s (12×12×12 k-mesh, 4 steps) and 8 s (15×15×15 k-mesh, 3 steps) on 4 vCPUs (AMD EPYC).", "r²SCAN+rVV10 single point with band energies (2 atoms, 9×9×9 k-mesh, bands at 132 k-points): 4 s on 4 vCPUs (AMD EPYC).", "r²SCAN+rVV10 single point with density of states (2 atoms, 13×13×13 k-mesh): 3 s on 4 vCPUs (AMD EPYC).", "r²SCAN+rVV10+SOC single point with density of states (2 atoms, 13×13×13 k-mesh): 13 s on 4 vCPUs (AMD EPYC).", "Together these used 3.3 vCPU-minutes."]}}